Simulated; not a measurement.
{"formula": "Na7Al(CO3)2(HCO3)2F4", "space_group": "P-1", "property": "Bader charges", "method": {"name": "r²SCAN, with Bader's analysis of the density", "program": "our DFT code", "known_error": "In our tests on over 100 crystals, our DFT code's and VASP's mean charges of an element differed by 0.01 e in the median, and by about 0.3 e at most, in perchlorates, where our DFT code's match a calculation with all the electrons."}, "notes": ["Sites are numbered by element in the order of the structure's list, and are given only where an element's atoms differ by 0.05 e or more.", "A Bader charge is not an oxidation state: in a salt it's usually smaller, and in an alloy it also counts how the atoms share the space.", "Our own script averages the atoms' charges, and gives any maximum of the density on a bond between two like atoms of a non-metal or metalloid to those atoms.", "The remaining notes are on the crystal's structure and ground state.", "The gap in r²SCAN is typically 20 to 30% too narrow, by our tests."], "structure": {"cell": {"a": 6.418, "b": 6.602, "c": 8.791, "alpha": 80.32, "beta": 82.55, "gamma": 61.93}, "sites": [["Na", "1a", 0, 0, 0], ["Na", "1c", 0, 0.5, 0], ["Na", "1d", 0.5, 0, 0], ["Na", "2i", 0.3414, 0.3849, 0.6418], ["Na", "2i", 0.3417, 0.8813, 0.6439], ["Al", "1e", 0.5, 0.5, 0], ["H", "2i", -0.0026, 0.7636, 0.5075], ["C", "2i", 0.1754, 0.1126, 0.2998], ["C", "2i", 0.1845, 0.6119, 0.2851], ["O", "2i", 0.0291, 0.7662, 0.6184], ["O", "2i", 0.0273, 0.2591, 0.6615], ["O", "2i", 0.16, 0.132, 0.1568], ["O", "2i", 0.2164, 0.6082, 0.1354], ["O", "2i", 0.3534, 0.4946, 0.3733], ["O", "2i", 0.3596, 0.9929, 0.3732], ["F", "2i", 0.3596, 0.3921, 0.8916], ["F", "2i", 0.3661, 0.7864, 0.8935]], "relaxed_in": "r²SCAN", "starting_structure": "a measured one from the Crystallography Open Database"}, "values": {"mean_charges_e": {"Na": 0.9, "Al": 2.63, "H": 0.65, "C": 2.36, "O": -1.34, "F": -0.89}, "charges_of_unlike_sites_e": {"O1": -1.27, "O2": -1.33, "O3": -1.35, "O4": -1.4, "O5": -1.35, "O6": -1.35}, "mean_basin_volumes_Å3": {"Na": 8.1, "Al": 3.1, "H": 1.3, "C": 3.1, "O": 15.7, "F": 14.8}}, "ground_state": {"method": "r²SCAN", "program": "our DFT code", "energy_above_hull_meV_per_atom": 0, "magnetic_order": "none"}, "run_times": {"this_property": ["Our DFT code, r²SCAN single point with Bader charges (30 atoms, 140 k-points): 18 s on 16 vCPUs (AMD EPYC)."]}}